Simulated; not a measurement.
{"formula": "Ba2Cu2ZrS5", "space_group": "C2/m", "property": "electronic permittivity and Born charges", "method": {"name": "HSE06 perturbation theory, with the ions held, on the structure from r²SCAN", "program": "dft", "known_error": "In our tests of HSE06 on 19 crystals without moments, the electronic permittivity was typically 2% from the measured one, and at worst 35% too low."}, "notes": ["The structure's stability wasn't tested in HSE06.", "The remaining notes are on the crystal's structure and ground state.", "r²SCAN puts Cu's and Ag's filled d levels too high, so such a compound's gap is typically 0.6 to 1.1 eV too narrow, and can close."], "caution": "Some of these results are doubtful; see the notes after them.", "structure": {"cell": {"a": 13.687, "b": 3.954, "c": 9.175, "beta": 116}, "sites": [["Ba", "4i", 0.1784, 0, 0.701], ["Cu", "4i", 0.4496, 0, 0.7099], ["Zr", "2a", 0, 0, 0], ["S", "2d", 0, 0.5, 0.5], ["S", "4i", 0.1423, 0, 0.2995], ["S", "4i", 0.3906, 0, 0.0547]], "relaxed_in": "r²SCAN", "starting_structure": "a calculated one, made by putting other elements into a structure from the Materials Project or the Crystallography Open Database and relaxing it with the learned potential PET-OMat"}, "values": {"electronic_permittivity": null, "refractive_index": null, "principal_refractive_indices": null, "birefringence": null, "reflectance_below_the_gap": null, "electronic_polarisability_Å3_per_formula_unit": null, "electronic_permittivity_tensor": null, "born_charges_e": null}, "ground_state": {"method": "r²SCAN", "program": "dft", "energy_above_hull_meV_per_atom": 0, "magnetic_order": "none"}, "notes_on_the_results": {"notes": ["The numbers that follow are only as calculated, and are too unsure to count as results. The response to a field didn't converge with the k-points of our usual mesh, and no finer one was run.", "Electronic permittivity ε∞, with the ions held: 6.84 along b, and from 5.61 to 6.93 in the plane of a and c, with a mean of 6.46. Well below the gap and above the vibrations, the mean gives a refractive index of 2.542, and the birefringence is 0.264.", "Born charges in e, as means over directions: Ba +2.95 (principal values +2.55, +2.57 and +3.74), Cu +0.43 (principal values +0.13, +0.35 and +0.80), Zr +5.18 (principal values +2.65, +5.80 and +7.10), S1 −2.43 (principal values −2.90, −2.32 and −2.08), S2 −2.27 (principal values −3.19, −1.91 and −1.71), S3 −2.49 (principal values −3.52, −2.39 and −1.55).", "Where the gap without exact exchange is narrow or closed, as it is here, HSE06's electronic permittivity can be far off."]}, "run_times": {"this_property": ["HSE06 single point (10 atoms, 36 k-points): 14 s on 16 vCPUs (AMD EPYC).", "HSE06 DFPT permittivity and Born charges with their ground state (10 atoms, 36 k-points): 13 min on 16 vCPUs (AMD EPYC).", "Together these used 3.4 vCPU-hours."]}}